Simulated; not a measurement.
{"formula": "Pb2ZrTiO6", "space_group": "I4mm", "property": "core-level shift in X-ray photoemission", "of": {"line": "O 1s", "reference": "IrO₂, in space group 136"}, "method": {"name": "r²SCAN without spin–orbit coupling, with a core electron taken out of one atom in a supercell of 80 atoms, and the valence electrons relaxed (ΔSCF). Our own script subtracts the reference crystal's result", "program": "VASP 6.6.1, with our DFT code and pydefect 0.10.1 for a charged supercell's images", "known_error": "In our tests on 16 lines of oxides with a gap, 11 shifts were 0.4 to 1.5 eV above the measured ones, by 1.1 on average, and the others, which were Ti's and those of the narrow-gap Bi₂O₂Se, were up to 0.8 below them."}, "notes": ["The hole leaves the supercell charged. The screening part includes a correction of +0.34 eV for its periodic images, with the electrons' permittivity of 5.8 to 6.1 that our DFT code gives in r²SCAN.", "Counted from the valence band's top, as the known error's measurements of such crystals are too, a shift tells as much of that top as of the atom's charge. Counted from the Fermi level, as most spectra are, the line would lie higher by up to that top's real distance from the conduction band. The top is r²SCAN's, whose error differs between kinds of state, so a small shift between two crystals with unlike tops may be the functional's.", "The sites of O are numbered as the structure lists them, and a value without a site is the mean over its atoms.", "A positive shift is a higher binding energy than the reference's. The initial-state part is from the level's depth in the ground state, and the screening part is positive where the hole is screened less well than in the reference. Satellites, vibrations and surfaces are left out.", "The level's depth is from the crystal's own cell, and the screening part from two runs of the supercell with the same settings, with the hole and without. There the hole's atom is a species of its own, and the others may have softer PAW files.", "The reference was calculated at its measured structure.", "The remaining notes are on the crystal's structure and ground state.", "The gap in r²SCAN is typically 20 to 30% too narrow, by our tests."], "caution": "The crystal's structure or ground state is in some doubt; see the notes after the results.", "structure": {"cell": {"a": 5.679, "c": 8.428}, "sites": [["Pb", "4b", 0, 0.5, 0], ["Zr", "2a", 0, 0, 0.2235], ["Ti", "2a", 0, 0, 0.7208], ["O", "2a", 0, 0, 0.4527], ["O", "2a", 0, 0, 0.9351], ["O", "8c", 0.2427, 0.2427, 0.6829]], "relaxed_in": "r²SCAN", "starting_structure": "an ordered model of a disordered alloy, made by putting other elements into a structure from the Materials Project or the Crystallography Open Database and relaxing it with the learned potential PET-OMat"}, "values": {"binding_energy_from_the_valence_band_top_eV": 528.01, "binding_energy_shift_eV": -1.99, "initial_state_part_eV": -2.95, "screening_part_eV": 0.96, "binding_energy_from_the_valence_band_top_by_site_eV": {"O1": 527.71, "O2": 527.99, "O3": 528.09}, "binding_energy_shift_by_site_eV": {"O1": -2.29, "O2": -2.01, "O3": -1.91}, "initial_state_part_by_site_eV": {"O1": -3.27, "O2": -2.89, "O3": -2.88}, "screening_part_by_site_eV": {"O1": 0.98, "O2": 0.88, "O3": 0.98}, "counted_from": "the valence band's top", "reference_counted_from": "the Fermi level"}, "ground_state": {"method": "r²SCAN", "program": "our DFT code", "energy_above_hull_meV_per_atom": 31, "magnetic_order": "none"}, "notes_on_the_results": {"notes": ["The remaining notes are on the crystal's structure and ground state.", "Another structure of this formula, one from the Materials Project in space group P4mm, lies 10 meV per atom below the crystal."]}, "run_times": {"this_property": ["Our DFT code, r²SCAN DFPT permittivity and Born charges with their ground state (10 atoms, 5×5×5 k-mesh, 5×5×5 k-mesh for the density and further k-points of its own for the field's response): 9 s on 16 vCPUs (AMD EPYC).", "pydefect, image-charge correction: 1 s on 4 vCPUs (Intel Xeon).", "Its runs, timed or not, include those on its reference."]}}